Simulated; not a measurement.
{"series": "on hydroxylated α-Al₂O₃(0001), with 15.3 bridging OH per nm²: first MMe₃ binds at O–H and loses Me as CH₄; then the grafted group loses Me as CH₄ to another O–H; and in this step the grafted group loses Me as CH₄ to another O–H", "what_changes": "the central atom M", "about": "These values are gathered from the members' own records, and the series may have further members that aren't given here. A pair of members is compared in the methods that have both. The methods disagree on it if two put it in opposite orders, each by more than any stated margin, and it's otherwise too close to tell if one is within that margin. Signs are counted likewise. A percentage is null where the mean size is within the margin. Agreement between methods doesn't show that they're right.", "quantities": [{"quantity": "the barrier from the lowest earlier minimum on the surface to the saddle, in eV", "methods_and_checks": ["Plane-wave PAW DFT on slabs in VASP 6.6.1, with no zero-point terms. A learned potential proposed the structures, r²SCAN+rVV10 converged them, and any other method is a single point on those. This sort of step missed our check against measurements. Against 4 measured apparent activation energies, of silanes with silica's OH and of water with Al–CH₃, with zero-point terms added, r²SCAN+rVV10 was off by 0.27 eV on average (31% of their mean size), and too low in 2. On the same structures the error was 0.26 eV (30%) in HSE06-D3(BJ), 0.28 eV (33%) in rev-vdW-DF2, 0.48 eV (56%) in RPBE. Of 5 differences over 0.3 eV between those cases, r²SCAN+rVV10 had the right sign in 3, and was off by 0.45 eV (55%) on average. One reference was measured in supercritical CO₂, and one is our slope through two measured rates. No barrier of a metal precursor, or on a nitride, was checked. As a rough test of energies, one molecule's ligand exchanges in r²SCAN+rVV10 released this share of a whole cycle's measured heat, which includes the film's condensation: 72% for Al₂O₃. These checks, and any counts of repeated searches, are from calculations in our DFT code, another code. On our DFT code's structures for 81 cases, VASP's barriers and energies differed from that code's by a mean 0.016 eV in r²SCAN+rVV10 (1.4% of their mean size), by 0.009 eV or less in HSE06-D3(BJ) and RPBE (under 1%), and by 0.031 eV in rev-vdW-DF2 (3%). In the 38 quickest of 64 cases that were repeated whole, r²SCAN+rVV10's values differed by a median 0.013 eV (1%). But three of those searches ended with another path or site, and had values up to fourfold, or 1.5 eV, apart. RPBE has no dispersion term, so can put a state that dispersion binds, as it does a large adsorbed molecule, far too high. The methods' agreement is therefore also counted without it."], "members": [{"member": "Ga", "r²SCAN+rVV10": 1.61, "HSE06-D3(BJ)": 1.66, "rev-vdW-DF2": 1.57, "RPBE": 1.69}, {"member": "In", "r²SCAN+rVV10": 2.06, "HSE06-D3(BJ)": 2.15, "rev-vdW-DF2": 2.03, "RPBE": 2.21}], "agreement": {"margin": 0.03, "all methods but RPBE": {"on_each_member's_sign": {"agree": 2, "disagree": 0}, "on_each_pair's_order": {"agree": 1, "disagree": 0}}, "all methods": {"on_each_member's_sign": {"agree": 2, "disagree": 0}, "on_each_pair's_order": {"agree": 1, "disagree": 0}}, "HSE06-D3(BJ) against r²SCAN+rVV10": {"on_each_member's_sign": {"agree": 2, "disagree": 0}, "on_each_pair's_order": {"agree": 1, "disagree": 0}, "mean_difference": 0.07, "mean_absolute_difference_as_percent_of_the_mean_size": 3.8, "mean_absolute_difference_in_changes_between_members_as_percent_of_their_mean_size": 8.9}, "rev-vdW-DF2 against r²SCAN+rVV10": {"on_each_member's_sign": {"agree": 2, "disagree": 0}, "on_each_pair's_order": {"agree": 1, "disagree": 0}, "mean_difference": -0.035, "mean_absolute_difference_as_percent_of_the_mean_size": 1.9, "mean_absolute_difference_in_changes_between_members_as_percent_of_their_mean_size": 2.2}, "RPBE against r²SCAN+rVV10": {"on_each_member's_sign": {"agree": 2, "disagree": 0}, "on_each_pair's_order": {"agree": 1, "disagree": 0}, "mean_difference": 0.115, "mean_absolute_difference_as_percent_of_the_mean_size": 6.3, "mean_absolute_difference_in_changes_between_members_as_percent_of_their_mean_size": 15.6}}}, {"quantity": "the largest rise on the whole way from the reactants to the products, any desorption included, in eV", "methods_and_checks": ["Plane-wave PAW DFT on slabs in VASP 6.6.1, with no zero-point terms. A learned potential proposed the structures, r²SCAN+rVV10 converged them, and any other method is a single point on those. This sort of step missed our check against measurements. Against 4 measured apparent activation energies, of silanes with silica's OH and of water with Al–CH₃, with zero-point terms added, r²SCAN+rVV10 was off by 0.27 eV on average (31% of their mean size), and too low in 2. On the same structures the error was 0.26 eV (30%) in HSE06-D3(BJ), 0.28 eV (33%) in rev-vdW-DF2, 0.48 eV (56%) in RPBE. Of 5 differences over 0.3 eV between those cases, r²SCAN+rVV10 had the right sign in 3, and was off by 0.45 eV (55%) on average. One reference was measured in supercritical CO₂, and one is our slope through two measured rates. No barrier of a metal precursor, or on a nitride, was checked. As a rough test of energies, one molecule's ligand exchanges in r²SCAN+rVV10 released this share of a whole cycle's measured heat, which includes the film's condensation: 72% for Al₂O₃. These checks, and any counts of repeated searches, are from calculations in our DFT code, another code. On our DFT code's structures for 81 cases, VASP's barriers and energies differed from that code's by a mean 0.016 eV in r²SCAN+rVV10 (1.4% of their mean size), by 0.009 eV or less in HSE06-D3(BJ) and RPBE (under 1%), and by 0.031 eV in rev-vdW-DF2 (3%). In the 38 quickest of 64 cases that were repeated whole, r²SCAN+rVV10's values differed by a median 0.013 eV (1%). But three of those searches ended with another path or site, and had values up to fourfold, or 1.5 eV, apart. RPBE has no dispersion term, so can put a state that dispersion binds, as it does a large adsorbed molecule, far too high. The methods' agreement is therefore also counted without it."], "members": [{"member": "Ga", "r²SCAN+rVV10": 1.61, "HSE06-D3(BJ)": 1.66, "rev-vdW-DF2": 1.57, "RPBE": 1.69}, {"member": "In", "r²SCAN+rVV10": 2.06, "HSE06-D3(BJ)": 2.15, "rev-vdW-DF2": 2.03, "RPBE": 2.21}], "agreement": {"margin": 0.03, "all methods but RPBE": {"on_each_member's_sign": {"agree": 2, "disagree": 0}, "on_each_pair's_order": {"agree": 1, "disagree": 0}}, "all methods": {"on_each_member's_sign": {"agree": 2, "disagree": 0}, "on_each_pair's_order": {"agree": 1, "disagree": 0}}, "HSE06-D3(BJ) against r²SCAN+rVV10": {"on_each_member's_sign": {"agree": 2, "disagree": 0}, "on_each_pair's_order": {"agree": 1, "disagree": 0}, "mean_difference": 0.07, "mean_absolute_difference_as_percent_of_the_mean_size": 3.8, "mean_absolute_difference_in_changes_between_members_as_percent_of_their_mean_size": 8.9}, "rev-vdW-DF2 against r²SCAN+rVV10": {"on_each_member's_sign": {"agree": 2, "disagree": 0}, "on_each_pair's_order": {"agree": 1, "disagree": 0}, "mean_difference": -0.035, "mean_absolute_difference_as_percent_of_the_mean_size": 1.9, "mean_absolute_difference_in_changes_between_members_as_percent_of_their_mean_size": 2.2}, "RPBE against r²SCAN+rVV10": {"on_each_member's_sign": {"agree": 2, "disagree": 0}, "on_each_pair's_order": {"agree": 1, "disagree": 0}, "mean_difference": 0.115, "mean_absolute_difference_as_percent_of_the_mean_size": 6.3, "mean_absolute_difference_in_changes_between_members_as_percent_of_their_mean_size": 15.6}}}, {"quantity": "the reaction energy, in eV", "methods_and_checks": ["Plane-wave PAW DFT on slabs in VASP 6.6.1, with no zero-point terms. A learned potential proposed the structures, r²SCAN+rVV10 converged them, and any other method is a single point on those. This sort of step missed our check against measurements. Against 4 measured apparent activation energies, of silanes with silica's OH and of water with Al–CH₃, with zero-point terms added, r²SCAN+rVV10 was off by 0.27 eV on average (31% of their mean size), and too low in 2. On the same structures the error was 0.26 eV (30%) in HSE06-D3(BJ), 0.28 eV (33%) in rev-vdW-DF2, 0.48 eV (56%) in RPBE. Of 5 differences over 0.3 eV between those cases, r²SCAN+rVV10 had the right sign in 3, and was off by 0.45 eV (55%) on average. One reference was measured in supercritical CO₂, and one is our slope through two measured rates. No barrier of a metal precursor, or on a nitride, was checked. As a rough test of energies, one molecule's ligand exchanges in r²SCAN+rVV10 released this share of a whole cycle's measured heat, which includes the film's condensation: 72% for Al₂O₃. These checks, and any counts of repeated searches, are from calculations in our DFT code, another code. On our DFT code's structures for 81 cases, VASP's barriers and energies differed from that code's by a mean 0.016 eV in r²SCAN+rVV10 (1.4% of their mean size), by 0.009 eV or less in HSE06-D3(BJ) and RPBE (under 1%), and by 0.031 eV in rev-vdW-DF2 (3%). In the 38 quickest of 64 cases that were repeated whole, r²SCAN+rVV10's values differed by a median 0.013 eV (1%). But three of those searches ended with another path or site, and had values up to fourfold, or 1.5 eV, apart. RPBE has no dispersion term, so can put a state that dispersion binds, as it does a large adsorbed molecule, far too high. The methods' agreement is therefore also counted without it."], "members": [{"member": "Ga", "r²SCAN+rVV10": 0.56, "HSE06-D3(BJ)": 0.55, "rev-vdW-DF2": 0.49, "RPBE": 0.21}, {"member": "In", "r²SCAN+rVV10": 1.39, "HSE06-D3(BJ)": 1.43, "rev-vdW-DF2": 1.35, "RPBE": 1.16}], "agreement": {"margin": 0.03, "all methods but RPBE": {"on_each_member's_sign": {"agree": 2, "disagree": 0}, "on_each_pair's_order": {"agree": 1, "disagree": 0}}, "all methods": {"on_each_member's_sign": {"agree": 2, "disagree": 0}, "on_each_pair's_order": {"agree": 1, "disagree": 0}}, "HSE06-D3(BJ) against r²SCAN+rVV10": {"on_each_member's_sign": {"agree": 2, "disagree": 0}, "on_each_pair's_order": {"agree": 1, "disagree": 0}, "mean_difference": 0.015, "mean_absolute_difference_as_percent_of_the_mean_size": 2.6, "mean_absolute_difference_in_changes_between_members_as_percent_of_their_mean_size": 6.0}, "rev-vdW-DF2 against r²SCAN+rVV10": {"on_each_member's_sign": {"agree": 2, "disagree": 0}, "on_each_pair's_order": {"agree": 1, "disagree": 0}, "mean_difference": -0.055, "mean_absolute_difference_as_percent_of_the_mean_size": 5.6, "mean_absolute_difference_in_changes_between_members_as_percent_of_their_mean_size": 3.6}, "RPBE against r²SCAN+rVV10": {"on_each_member's_sign": {"agree": 2, "disagree": 0}, "on_each_pair's_order": {"agree": 1, "disagree": 0}, "mean_difference": -0.29, "mean_absolute_difference_as_percent_of_the_mean_size": 29.7, "mean_absolute_difference_in_changes_between_members_as_percent_of_their_mean_size": 14.5}}}]}